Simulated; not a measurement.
{"formula": "Mg2NbVO6", "space_group": "R3", "property": "magnetic ordering temperature, exchange couplings and magnons", "method": {"name": "r²SCAN+U (U = 1 eV on V) fit to collinear orders' energies, with a classical Monte Carlo", "program": "The DFT code and UppASD 6.0.2", "known_error": "On oxides and fluorides with a U it was mostly too low, and came within a quarter of the measured ordering temperature for 7 of 9 in our first test but only 1 of 11 in a second, where it gave 0.1 to 2 times the measured one, and it was far too high for a ferromagnetic iodide."}, "notes": ["These values belong to the calculated collinear order, which may well not be the real one, and another order would have others.", "The couplings are from the energies of collinear orders, with the relaxed crystal held. 18 runs were made, in cells of up to 40 atoms. The k-meshes have 24 to 60 points.", "The model leaves out anisotropy, which can hold a collinear order against a small gain.", "The Curie–Weiss temperature is much rougher than an ordering temperature, and can have the wrong sign where couplings compete.", "A coupling's neighbours are the number of such pairs that an atom of its first site has, on average.", "With the same couplings, quantum spins S would have mean-field and Curie–Weiss temperatures (S + 1)/S times as large as these classical ones.", "With a U the couplings and magnons may still be too strong. Classical spins order too low, which can hide that in the temperature.", "The remaining notes are on the crystal's structure and ground state.", "In our tests on oxides, the gap in r²SCAN with a U missed measured ones by 0.5 eV on average, and was about as often too wide as too narrow.", "r²SCAN+U can choose the wrong magnetic order, or give one to a crystal that really has none."], "caution": "Some of these results are doubtful; see the notes after them.", "structure": {"cell": {"a": 5.138, "c": 13.877}, "sites": [["Mg", "3a", 0, 0, 0], ["Mg", "3a", 0, 0, 0.4945], ["Nb", "3a", 0, 0, 0.2069], ["V", "3a", 0, 0, 0.7071], ["O", "9b", 0.0396, 0.3485, 0.2728], ["O", "9b", 0.042, 0.6856, 0.7743]], "relaxed_in": "r²SCAN+U (U = 1 eV on V)", "starting_structure": "a calculated one from the Alexandria database"}, "values": {"neel_temperature_K": null, "mean_field_temperature_K": null, "curie_weiss_temperature_K": -6.6, "model_keeps_the_order": false, "magnon_bandwidth_meV": null, "mean_spins_with_what_they_induce_μB": {"V": 2.0}, "chief_couplings": [{"pair": "V–V", "distance_Å": 5.14, "neighbours": 6, "spins": "67% opposed", "J_meV": -0.23}, {"pair": "V–V", "distance_Å": 5.5, "neighbours": 6, "spins": "67% opposed", "J_meV": -0.07}, {"pair": "V–V", "distance_Å": 7.52, "neighbours": 6, "spins": "parallel", "J_meV": 0.01}, {"pair": "V–V", "distance_Å": 9.11, "neighbours": 6, "spins": "67% opposed", "J_meV": 0.01}]}, "ground_state": {"method": "r²SCAN+U", "program": "dft", "energy_above_hull_meV_per_atom": 39, "magnetic_order": "antiferromagnetic"}, "notes_on_the_results": {"notes": ["They are fitted to E = −Σ J e·e over pairs of unit vectors, so a positive J favours parallel spins. There are 6 couplings, out to 9.1 Å, which take in those of longer bonds. Of the couplings, 2 are too small to tell from none, and taken as none. The fit misses the energies by 0.01 meV per spin, where those energies span 1.2 meV per spin.", "All of one atom's couplings add up to: V +0.62 meV. In such a sum each counts as positive where it favours this order. In the model, parallel spins lie 1.2 meV per spin above this order, with the structure held.", "Cooled in UppASD, the model ends in a spiral or canted state, 0.05 meV per spin below this order. That gain is 12.8% of the cooled state's energy. In that state the V–V pairs at 5.14 Å that are parallel in this order have a mean cosine of −0.01, and the V–V pairs at 5.14 Å that are opposed in this order have a mean cosine of −0.70.", "In a classical Monte Carlo (UppASD) the cooled state orders at 0.93 K, against 2.8 K in mean field. Since that state isn't the collinear order that was calculated, neither of its temperatures is given as a value."]}, "run_times": {"this_property": ["r²SCAN+U single point, 16 runs (spin-polarised): from 19 s (20 atoms, 54 k-points) to 56 s (40 atoms, 30 k-points) on 16 vCPUs (AMD EPYC), summing to 10 min.", "r²SCAN+U single point, 2 runs (20 atoms, 49 k-points, spin-polarised): 18 s each on 4 vCPUs (AMD EPYC).", "UppASD, classical Heisenberg Monte Carlo temperature scan with the model's ground state (2 spins and 24 couplings per cell, supercells of some thousands of spins): 16 s on 16 vCPUs (Intel Xeon).", "Together these used 2.9 vCPU-hours."]}}